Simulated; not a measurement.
{"material": "amorphous SiO₂/largely crystalline HfO₂ with an oxide layer of Mo, at 10.9×10¹⁴ cations/cm²", "family": "thinner and thicker dipole layers between amorphous silica and largely crystalline hafnia", "design": {"dopant": "Mo", "codopant": null, "share": 50, "cations": 12}, "added_cations_1e14_per_cm2": {"Mo": 10.88}, "method": "Learned potentials made this structure. NEP89 quenched the two films, and PET-MAD relaxed them, and then, with every mass set to 25 u, melted the middle of the stack at 5000 K, held it at 3200 K for 4.5 ps, cooled it to 1400 K in 9 ps and then to 100 K, and relaxed it. r²SCAN at 500 eV (PAW, Γ point, dipole correction) then relaxed it for up to 12 steps, towards 0.12 eV/Å. Atoms tagged 0 stayed where the potentials put them, and those tagged 2 moved as one body. The undoped stacks' and crystalline oxides' values were calculated beforehand in the DFT code, with the same PAW files. A threshold shift is the vacuum step of a blank, which is the same stack with a layer of HfO₂, less this stack's. The blank's layer has as many cations as this one. What HSE06 adds to the blank is taken from a blank with eight. No cell was tested for whether bonds still join the silica to the hafnia.", "check_against_measurements": "At this dose the method failed its check. With La, Al and Y, mean shifts from the blank were 0.37 V off, where predicting no shift gives 0.29, though the three came out in the measured order. From the stack with no layer, which wasn't the check's zero, they were 0.20 V off. The measured values were interpolated or scaled from other doses, and the other elements and quantities are unchecked at this one. No measured shift was compared for Mo.", "limits": "There is no silicon channel, gate metal or fixed charge, and the layer was put at the interface by hand. The potentials have no explicit long-range electrostatics. PET-MAD's energies favour large dipoles more than r²SCAN's do, so it probably exaggerates differences between layers. The slab's free faces can set its gap. The melt's height is fixed by an assumed volume for each oxide, which the added thickness mostly repeats.", "note": "This is one small glass. Its step scatters from glass to glass by 0.6 to 1.2 V, depending on the layer, so only the mean of many is a prediction. A state's shares are as the DFT code divides it among the atoms, and another division would give other shares.", "zero_of_the_shifts": "The blank only adds HfO₂ to HfO₂, which should shift nothing, yet its vacuum step lies 0.41 ± 0.05 V from that of the stack with no layer, for an unknown cause. So the zero of these shifts is unsure by about that much, and those from the blank were mostly more negative than the measured ones.", "threshold_shift_of_all_cells_V": {"mean": -0.455, "standard_error": 0.092, "cells": 126, "mean_from_the_stack_with_no_layer": -0.041}, "r2SCAN": {"vacuum_step_hafnia_less_silica_eV": -1.247, "slab_gap_eV": 2.196, "highest_filled_state_shares": {"O": 0.95, "Si": 0.0, "Hf": 0.05, "Mo": 0.0}, "lowest_empty_state_shares": {"O": 0.37, "Si": 0.01, "Hf": 0.03, "Mo": 0.59}, "threshold_shift_V": -0.546, "largest_force_left_eV_per_angstrom": 0.924, "dopants": {"Mo": {"effective_coordination_number": 3.98, "oxygen_bond_angstrom": 1.794, "share_of_its_oxygens_on_Si": 0.19, "share_of_its_oxygens_on_Hf": 0.44}}, "Si_O_Si_bridges": 44, "oxygens_on_one_Si": 9, "O_O_bonds": 0}, "structure_from_the_learned_potentials": {"cell_angstrom": [10.5, 10.5, 33.0], "elements": "O O O O O O Si Si Si O O O Si O Si Si Si Si O O O O O Si O O O Si O O Si O O O Si O O O Si O O Si O O O O O Si Si O Si O O O O O Si O O Si O Si O Si Si Si O O Si O O O O Hf Hf O Hf Hf O O Hf O O O Hf O O O O O O O Hf O Hf O O O O O Hf Hf O O O Hf Hf Hf O Hf O Hf O O O Hf O Hf O O O O O Hf O O O O O Hf O O Hf O Hf O O O Hf O O Hf Hf O Mo Mo O O O O Mo O O O O O O O O O Mo O Mo O O Mo O O O O Mo O O O O Mo O O O Mo O O Mo O O O Mo O O O Mo O", "tags": "110011000000110100011000011101011011011011000001000010111000010101010111122221121222212121222121212221222112111121121212212111122212111111112212111111111111111111111111111111111111111111111111", "positions_angstrom": [[0.806, 5.471, 11.852], [3.238, 5.692, 10.731], [2.245, 6.961, 6.023], [9.739, 0.756, 5.236], [0.386, 1.213, 11.001], [7.313, 10.416, 10.223], [4.377, 3.445, 6.804], [8.325, 4.834, 6.585], [2.793, 5.748, 6.952], [3.972, 4.904, 6.172], [1.731, 2.239, 8.875], [9.006, 8.667, 5.564], [5.667, 9.041, 13.45], [4.239, 9.286, 12.762], [6.05, 4.673, 8.813], [7.435, 0.535, 11.741], [5.438, 9.182, 6.641], [8.047, 7.608, 6.361], [8.058, 1.578, 7.007], [2.237, 2.904, 11.41], [4.009, 8.103, 10.344], [2.16, 9.079, 7.774], [0.265, 2.458, 6.813], [9.608, 6.411, 8.596], [4.755, 3.789, 8.365], [6.64, 3.915, 10.122], [2.392, 7.354, 12.616], [0.842, 10.157, 11.24], [3.973, 8.956, 5.966], [9.211, 3.662, 12.064], [6.451, 1.424, 6.885], [6.998, 2.068, 11.812], [3.002, 4.763, 13.117], [10.213, 9.863, 7.444], [9.976, 4.877, 11.172], [0.105, 3.76, 10.097], [1.187, 9.284, 5.366], [5.567, 6.111, 9.424], [3.22, 3.233, 12.628], [9.506, 5.06, 7.698], [9.339, 5.949, 10.102], [2.342, 5.829, 12.08], [5.422, 9.258, 8.284], [1.712, 4.614, 7.423], [3.032, 2.526, 6.691], [6.487, 8.022, 6.234], [5.645, 2.652, 6.173], [4.048, 6.631, 9.697], [9.346, 2.083, 6.147], [3.34, 6.514, 8.264], [2.411, 8.58, 6.238], [6.914, 4.845, 7.432], [6.612, 10.12, 12.752], [8.411, 7.38, 7.97], [0.369, 9.367, 9.912], [8.163, 10.391, 15.23], [1.103, 2.527, 10.337], [0.404, 7.352, 8.367], [8.251, 6.157, 5.648], [1.647, 2.975, 7.446], [6.047, 0.08, 6.081], [3.853, 9.46, 11.2], [5.942, 1.275, 8.418], [6.212, 3.446, 11.623], [10.173, 9.781, 5.823], [5.906, 10.444, 9.332], [8.738, 3.546, 5.663], [4.804, 0.059, 10.488], [0.667, 8.96, 8.388], [4.696, 3.059, 12.009], [2.438, 10.167, 11.175], [2.829, 2.261, 13.905], [4.076, 1.391, 22.45], [2.084, 4.468, 26.231], [9.081, 4.462, 26.237], [0.332, 0.327, 25.94], [0.337, 7.052, 27.332], [7.385, 9.65, 23.272], [5.542, 9.336, 24.13], [7.335, 5.578, 25.952], [10.187, 8.494, 20.419], [7.335, 0.328, 25.946], [5.586, 5.908, 27.764], [0.316, 3.049, 25.748], [3.833, 1.799, 27.332], [3.452, 9.146, 21.912], [2.082, 0.659, 27.749], [4.82, 1.392, 19.843], [5.58, 3.096, 27.717], [2.109, 9.659, 24.028], [2.092, 8.352, 27.696], [3.851, 8.301, 25.744], [0.328, 1.8, 27.331], [7.583, 1.075, 17.384], [3.842, 7.054, 27.332], [7.929, 7.527, 23.017], [9.087, 8.349, 27.709], [8.267, 3.797, 17.376], [2.088, 5.912, 27.755], [2.075, 3.099, 27.698], [5.587, 9.714, 26.228], [9.464, 0.821, 20.938], [9.083, 0.654, 27.757], [3.836, 0.328, 25.938], [5.592, 8.35, 27.707], [7.454, 3.046, 23.539], [2.279, 0.402, 22.176], [5.586, 4.463, 26.24], [6.074, 3.02, 21.888], [3.632, 2.96, 23.661], [3.518, 4.297, 22.168], [5.351, 5.042, 22.005], [5.578, 0.654, 27.755], [9.247, 9.573, 24.139], [2.107, 7.103, 23.829], [7.331, 1.8, 27.339], [4.163, 2.923, 17.849], [9.082, 9.713, 26.23], [1.89, 1.806, 23.662], [9.09, 5.906, 27.761], [3.841, 3.05, 25.751], [0.624, 4.215, 21.745], [3.839, 5.576, 25.947], [3.409, 1.046, 18.337], [1.963, 4.344, 24.074], [5.549, 4.008, 24.042], [6.902, 1.124, 23.309], [9.074, 3.097, 27.715], [7.329, 3.047, 25.754], [2.085, 9.718, 26.224], [4.277, 8.244, 19.021], [0.333, 5.575, 25.946], [3.948, 8.161, 23.663], [0.222, 7.085, 22.123], [0.254, 3.056, 23.469], [9.131, 4.136, 24.158], [0.603, 9.683, 21.901], [2.535, 4.414, 19.809], [1.901, 5.742, 22.389], [4.9, 6.544, 23.232], [0.331, 8.299, 25.746], [7.339, 7.054, 27.339], [0.465, 8.474, 23.621], [7.341, 8.298, 25.749], [3.043, 8.395, 20.142], [5.891, 1.214, 21.248], [1.413, 7.993, 19.452], [6.105, 7.515, 13.084], [6.234, 6.849, 21.005], [9.187, 2.061, 22.691], [9.363, 9.778, 14.057], [0.125, 9.106, 15.124], [6.572, 4.655, 12.676], [1.758, 2.23, 18.796], [8.886, 0.614, 12.54], [2.71, 10.347, 19.888], [1.986, 3.608, 16.165], [2.383, 0.988, 16.449], [5.752, 9.338, 15.048], [8.867, 6.962, 20.122], [1.562, 8.057, 14.182], [0.278, 3.54, 14.266], [0.897, 3.372, 19.888], [5.316, 4.733, 19.909], [1.073, 6.599, 14.86], [9.541, 2.546, 13.514], [2.845, 8.632, 15.111], [9.6, 2.33, 19.438], [3.097, 6.777, 21.108], [7.6, 4.896, 22.124], [7.847, 6.586, 21.553], [0.437, 9.404, 12.635], [8.554, 8.35, 13.56], [0.883, 1.729, 21.245], [8.924, 6.016, 12.46], [6.558, 10.13, 16.558], [5.016, 0.168, 17.306], [3.944, 5.764, 17.642], [0.146, 1.113, 14.239], [8.928, 2.292, 17.678], [10.324, 2.049, 16.653], [7.073, 8.839, 17.464], [1.618, 2.196, 15.357], [8.195, 2.677, 14.521], [7.717, 5.947, 14.94], [5.997, 9.983, 21.603], [7.422, 6.179, 13.31], [7.499, 1.326, 20.482], [8.587, 9.553, 21.548], [0.083, 4.542, 18.994], [4.016, 4.485, 18.727], [9.97, 10.12, 19.417]]}, "structure_after_r2SCAN": {"cell_angstrom": [10.5, 10.5, 33.0], "elements": "O O O O O O Si Si Si O O O Si O Si Si Si Si O O O O O Si O O O Si O O Si O O O Si O O O Si O O Si O O O O O Si Si O Si O O O O O Si O O Si O Si O Si Si Si O O Si O O O O Hf Hf O Hf Hf O O Hf O O O Hf O O O O O O O Hf O Hf O O O O O Hf Hf O O O Hf Hf Hf O Hf O Hf O O O Hf O Hf O O O O O Hf O O O O O Hf O O Hf O Hf O O O Hf O O Hf Hf O Mo Mo O O O O Mo O O O O O O O O O Mo O Mo O O Mo O O O O Mo O O O O Mo O O O Mo O O Mo O O O Mo O O O Mo O", "tags": "110011000000110100011000011101011011011011000001000010111000010101010111122221121222212121222121212221222112111121121212212111122212111111112212111111111111111111111111111111111111111111111111", "positions_angstrom": [[0.907, 5.486, 11.96], [3.291, 5.777, 10.853], [2.245, 6.961, 6.023], [9.739, 0.756, 5.236], [0.463, 1.354, 11.066], [7.384, 10.344, 10.116], [4.377, 3.445, 6.804], [8.325, 4.834, 6.585], [2.793, 5.748, 6.952], [3.972, 4.904, 6.172], [1.731, 2.239, 8.875], [9.006, 8.667, 5.564], [5.772, 8.897, 13.292], [4.286, 9.157, 12.725], [6.05, 4.673, 8.813], [7.513, 0.44, 11.639], [5.438, 9.182, 6.641], [8.047, 7.608, 6.361], [8.058, 1.578, 7.007], [2.454, 2.946, 11.272], [3.941, 8.144, 10.287], [2.16, 9.079, 7.774], [0.265, 2.458, 6.813], [9.608, 6.411, 8.596], [4.755, 3.789, 8.365], [6.683, 3.899, 10.087], [2.516, 7.132, 13.125], [0.908, 10.277, 11.167], [3.973, 8.956, 5.966], [9.29, 3.565, 11.922], [6.451, 1.424, 6.885], [7.159, 1.998, 11.703], [3.141, 4.594, 13.164], [10.213, 9.863, 7.444], [10.057, 4.934, 11.228], [0.281, 3.914, 10.1], [1.187, 9.284, 5.366], [5.555, 6.102, 9.44], [3.362, 3.1, 12.574], [9.506, 5.06, 7.698], [9.402, 5.997, 10.132], [2.452, 5.739, 12.243], [5.422, 9.258, 8.284], [1.712, 4.614, 7.423], [3.032, 2.526, 6.691], [6.487, 8.022, 6.234], [5.645, 2.652, 6.173], [4.039, 6.643, 9.707], [9.346, 2.083, 6.147], [3.34, 6.514, 8.264], [2.411, 8.58, 6.238], [6.914, 4.845, 7.432], [6.65, 10.043, 12.618], [8.411, 7.38, 7.97], [0.416, 9.488, 9.866], [8.416, 10.164, 14.975], [1.203, 2.634, 10.333], [0.404, 7.352, 8.367], [8.251, 6.157, 5.648], [1.647, 2.975, 7.446], [6.047, 0.08, 6.081], [3.885, 9.478, 11.184], [5.942, 1.275, 8.418], [6.346, 3.378, 11.586], [10.173, 9.781, 5.823], [5.938, 10.43, 9.306], [8.738, 3.546, 5.663], [4.885, 0.052, 10.508], [0.667, 8.96, 8.388], [4.866, 2.944, 12.033], [2.502, 10.254, 11.197], [2.899, 2.02, 13.708], [4.847, 1.849, 21.721], [2.797, 4.904, 25.484], [9.794, 4.898, 25.49], [1.045, 0.762, 25.192], [1.05, 7.487, 26.585], [8.068, 10.046, 22.57], [6.226, 9.752, 23.381], [8.048, 6.013, 25.205], [10.768, 9.012, 19.644], [8.048, 0.764, 25.199], [6.3, 6.344, 27.016], [1.03, 3.484, 25.001], [4.546, 2.234, 26.585], [4.164, 9.566, 21.236], [2.795, 1.094, 27.002], [5.585, 1.782, 19.152], [6.294, 3.532, 26.97], [2.79, 10.076, 23.313], [2.805, 8.787, 26.948], [4.564, 8.736, 24.997], [1.042, 2.236, 26.584], [7.975, 0.776, 17.139], [4.555, 7.489, 26.585], [8.553, 7.939, 22.337], [9.801, 8.784, 26.962], [8.32, 3.457, 17.474], [2.801, 6.347, 27.008], [2.789, 3.534, 26.951], [6.301, 10.149, 25.481], [10.332, 1.256, 20.55], [9.797, 1.089, 27.01], [4.55, 0.764, 25.19], [6.305, 8.786, 26.96], [8.185, 3.499, 22.813], [3.057, 0.855, 21.606], [6.3, 4.898, 25.493], [6.888, 3.458, 21.077], [4.386, 3.426, 22.922], [4.226, 4.713, 21.367], [6.078, 5.443, 21.163], [6.292, 1.089, 27.008], [9.952, 10.024, 23.395], [2.779, 7.534, 23.042], [8.044, 2.235, 26.592], [4.613, 3.324, 17.176], [9.796, 10.148, 25.483], [2.73, 2.237, 23.144], [9.803, 6.342, 27.014], [4.554, 3.485, 25.004], [1.224, 4.753, 20.997], [4.552, 6.011, 25.2], [3.961, 1.463, 17.777], [2.676, 4.792, 23.294], [6.273, 4.425, 23.269], [7.593, 1.546, 22.505], [9.788, 3.532, 26.968], [8.042, 3.482, 25.007], [2.799, 10.153, 25.477], [4.801, 8.755, 18.276], [1.047, 6.01, 25.199], [4.651, 8.536, 22.925], [0.881, 7.579, 21.339], [1.05, 3.445, 22.779], [9.875, 4.574, 23.398], [1.305, 10.167, 21.162], [3.052, 5.12, 18.975], [2.605, 6.17, 21.61], [5.534, 6.916, 22.419], [1.044, 8.735, 24.999], [8.053, 7.489, 26.592], [1.144, 8.907, 22.863], [8.054, 8.733, 25.002], [3.631, 8.882, 19.457], [6.682, 1.616, 20.517], [2.013, 8.58, 18.7], [6.226, 7.41, 12.779], [6.948, 7.252, 20.247], [9.89, 2.406, 22.19], [9.666, 9.497, 13.853], [0.342, 8.692, 15.024], [6.726, 4.583, 12.638], [2.39, 2.726, 18.383], [8.95, 0.465, 12.432], [3.349, 10.868, 19.366], [2.065, 3.532, 15.81], [2.576, 0.952, 16.247], [5.998, 9.043, 14.875], [9.537, 7.436, 19.361], [2.002, 7.685, 14.859], [0.412, 3.268, 13.941], [1.378, 3.959, 19.182], [5.864, 5.192, 19.118], [1.822, 6.329, 15.842], [9.574, 2.322, 13.265], [3.245, 8.594, 15.56], [10.33, 2.872, 19.238], [3.737, 7.255, 20.331], [8.344, 5.343, 21.392], [8.56, 7.036, 20.834], [0.415, 9.429, 12.441], [8.692, 8.146, 13.367], [1.645, 2.238, 20.934], [9.099, 5.811, 12.514], [6.875, 9.991, 16.272], [5.386, 0.39, 16.729], [4.628, 6.138, 16.75], [0.202, 0.904, 14.173], [9.175, 2.042, 17.742], [10.47, 2.044, 16.544], [7.226, 8.732, 17.277], [1.662, 2.054, 15.151], [8.306, 2.537, 14.342], [7.698, 5.985, 14.888], [6.756, 10.377, 20.85], [7.538, 6.14, 13.24], [8.32, 1.688, 19.653], [9.314, 9.923, 20.879], [0.64, 4.966, 18.083], [4.542, 4.955, 17.945], [10.504, 10.765, 18.746]]}, "run_times": ["melt and quench of 2 cells with the learned potential PET-MAD, 64 runs (192 atoms): 2,609 to 7,186 s each on 4 vCPUs (AMD EPYC, Intel Xeon).", "r²SCAN relaxation, 127 runs (192 atoms): 134 to 1,825 s each on 16 vCPUs (AMD EPYC, Intel Xeon).", "HSE06 single point, 4 runs (192 atoms): 673 to 874 s each on 16 vCPUs (AMD EPYC)."]}